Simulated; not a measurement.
{"formula": "Co3Sn2S2", "space_group": "R-3m", "property": "sound speeds, the Debye temperature, and rough estimates of the thermal conductivity", "method": {"name": "Christoffel's equation for sound, starting from the crystal as relaxed in MS2", "program": "VASP 6.6.1", "run_in": "MS2", "by_quantity": ["Debye temperature, longitudinal speed of sound, transverse speed of sound: MS2, from the elastic constants"], "in_general": "The elastic constants, from strained cells in the ground state's own method, give the speeds and the Debye temperature. Cahill's model gives the conductivity of a glass, and Slack's formula a rough one for the crystal, with no scattering calculated and the anharmonicity guessed from Poisson's ratio. In our test on 51 measured crystals, with r²SCAN's elastic constants, Slack's was typically off by a factor of 2.6, either way. The ground state's own program gives the stresses. Our own scripts fit the elastic constants to them, and apply the published formulas.", "caveats": ["The ground state's runs didn't search the filling of the open d or f shell, so a state of lower energy, perhaps with a gap, may have been missed.", "In our tests on magnetic metals, MS2's runs in VASP on one structure settled in states up to 0.17 eV per atom apart."]}, "values": {"longitudinal_sound_speed_of_a_polycrystal_in_km/s": 5.12, "shear_sound_speed_of_a_polycrystal_in_km/s": 2.95, "Debye_mean_of_the_sound_speeds_in_km/s": 3.27, "highest_sound_speed_in_any_direction_in_km/s": 5.53, "lowest_sound_speed_in_any_direction_in_km/s": 2.64, "acoustic_impedance_of_a_polycrystal_in_MRayl": 37.4, "Debye_temperature_from_the_elastic_constants_in_K": 390, "least_lattice_thermal_conductivity_at_300_K_by_Cahill's_model_in_W/(m_K)": 0.89, "lattice_thermal_conductivity_at_300_K_by_Slack's_formula_in_W/(m_K)": null}, "structure": {"cell": {"a": 5.359, "c": 13.108}, "sites": [["Co", "9d", 0.5, 0, 0.5], ["Sn", "3a", 0, 0, 0], ["Sn", "3b", 0, 0, 0.5], ["S", "6c", 0, 0, 0.2818]], "relaxed_in": "MS2", "starting_structure": "a measured one from the Crystallography Open Database"}, "notes_on_the_results": {"notes": ["Sound, from the elastic constants by VASP's MS2: in a polycrystal 5.12 km/s lengthwise and 2.95 in shear, from a bulk modulus of 107 GPa, a shear modulus of 63.7 GPa and a density of 7.31 g/cm³. Its acoustic impedance is 37.4 MRayl.", "The three waves' speeds in km/s are 4.94, 3.15 and 2.64 along a; 5.53, 3.13 and 3.13 along c. Over all directions they range from 2.64 to 5.53.", "Debye temperature: 390 K, from a mean speed of 3.27 km/s, which is over the single crystal's directions and weights the slowest waves most.", "Cahill's model gives 0.89 W/(m K) at 300 K for the conductivity that its lattice would have as a glass, which is roughly the least that it could have.", "In MS2 it is a metal, whose electrons carry and scatter heat, so Slack's estimate is left out."]}, "run_times": {"this_calculation": ["The learned potential PET-OMat, finite-difference Hessian to precondition DFT's relaxation, 5 runs (7 atoms): 8 to 9 s each on 4 vCPUs (AMD EPYC), summing to 43 s.", "VASP, MS2 relaxation in a fixed cell for the elastic constants, 5 runs (7 atoms, 13×13×13 k-mesh, spin-polarised): from 14 min (1 step) to 2.0 h (3 steps) on 32 vCPUs (AMD EPYC), summing to 6.5 h.", "Together these used 208 vCPU-hours."]}}